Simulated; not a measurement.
{"material": "amorphous Si₆₂Ca₂₉Zr₉ oxide", "nominal_atomic_percent": {"Ca": 10.7, "O": 63.1, "Si": 22.88, "Zr": 3.32}, "how_its_cells_were_made": "The learned potential PET-MAD-S 1.6 cooled 6 melts of about 100 atoms (starting temperature 3900 to 4100 K) at 86 to 90 K/ps, with its pressure corrected to DFT's, to 45% of their starting temperature, and then to 300 K in a few ps. VASP, in r²SCAN+rVV10 without spin, then relaxed each glass's atoms and volume at 0 K. Springs kept the hot anions from pairing. So fast a quench leaves more disorder than a real glass has, and the composition may really crystallise or unmix.", "cell": "Number 6 of 6. One cell's values scatter about the glass's.", "atoms_in_the_cell": {"Ca": 11, "O": 63, "Si": 23, "Zr": 3}, "structure": {"method": "A learned potential's quench, last relaxed in r²SCAN+rVV10 by our DFT code.", "cubic_cell_side_angstrom": 11.353, "positions_angstrom": {"Ca": [[9.02, 8.29, 10.72], [5.8, 3.94, 8.17], [5.14, 7.32, 3.98], [7.58, 5.62, 5.62], [9.8, 3.15, 6.58], [2.16, 7.03, 0.01], [9.89, 10.81, 5.62], [0.26, 10.4, 10.59], [3.91, 10.49, 2.63], [10.8, 5.68, 9.45], [4.63, 6.75, 7.48]], "O": [[8.24, 10.48, 2.46], [6.44, 6.05, 8.67], [3.08, 4.55, 0.09], [3.99, 4.94, 8.83], [8.52, 4.88, 10.08], [4.38, 7.4, 0.25], [6.07, 0.45, 3.32], [5.15, 1.24, 10.88], [5.23, 4.84, 6.21], [1.12, 2.8, 0.42], [10.26, 9.83, 0.89], [2.98, 0.75, 7.31], [9.04, 6.93, 8.7], [7.94, 3.6, 1.05], [5.47, 2.73, 2.12], [5.42, 1.56, 8.29], [5.23, 10.82, 6.63], [5.55, 2.66, 4.78], [10.8, 3.48, 8.56], [1.02, 1.94, 3.91], [3.63, 1.38, 3.45], [6.72, 7.97, 11.07], [0.82, 8.26, 9.96], [0.51, 7.65, 2.11], [3.5, 7.58, 5.54], [1.7, 10.16, 8.52], [7.86, 4.6, 3.52], [3.1, 3.49, 4.96], [4.3, 10.84, 9.2], [3.32, 8.1, 9.22], [7.27, 0.14, 9.59], [9.38, 1.24, 8.38], [10.63, 9.67, 3.5], [9.91, 1.57, 4.91], [0.28, 1.29, 9.83], [2.36, 9.93, 5.99], [6.49, 7.63, 5.82], [8.36, 10.38, 7.4], [7.0, 2.8, 9.94], [2.44, 2.93, 9.49], [0.93, 5.32, 1.33], [9.62, 10.24, 9.68], [1.93, 9.69, 2.72], [4.97, 5.01, 3.65], [2.49, 0.67, 10.91], [0.97, 8.12, 4.69], [6.0, 5.26, 0.18], [5.92, 8.78, 8.4], [1.51, 7.82, 7.29], [9.76, 4.81, 5.15], [10.3, 3.31, 2.96], [6.32, 6.71, 2.13], [2.51, 3.58, 2.49], [1.59, 5.56, 9.71], [7.62, 10.26, 4.93], [8.13, 4.55, 7.52], [10.37, 6.64, 0.17], [5.77, 9.35, 3.2], [10.46, 0.69, 2.46], [9.49, 2.49, 10.68], [0.32, 0.19, 6.71], [10.01, 5.87, 2.72], [4.26, 10.21, 0.27]], "Si": [[10.33, 2.19, 9.34], [5.27, 1.83, 3.41], [7.99, 5.71, 8.71], [8.22, 3.5, 10.86], [9.87, 10.52, 2.26], [2.48, 2.57, 3.75], [11.01, 6.36, 1.58], [6.96, 10.41, 3.47], [1.61, 1.99, 10.47], [1.9, 4.05, 1.11], [1.74, 11.0, 7.07], [4.47, 0.31, 7.73], [8.7, 11.13, 8.78], [4.66, 4.07, 4.93], [2.81, 4.54, 9.77], [2.12, 8.32, 5.83], [5.89, 6.82, 0.58], [6.28, 1.39, 9.72], [3.99, 0.13, 10.7], [1.81, 8.53, 8.73], [9.5, 4.59, 3.59], [0.71, 8.82, 3.24], [10.73, 1.86, 3.57]], "Zr": [[6.7, 9.41, 6.64], [6.42, 4.51, 2.04], [5.04, 8.8, 10.14]]}}, "density": {"method": "The volume that VASP's r²SCAN+rVV10 gave after the learned potential's quench.", "known_error": "It was 4% from the measured density (root mean square) in 45 oxide glasses and dense films.", "g_per_cm3": 2.69}, "thermal_conductivity": {"method": "Calculated by the harmonic theory of Allen and Feldman, in r²SCAN+rVV10 without spin, by our plane-wave PAW DFT code. That relaxed the cell's atoms again at its volume, to 0.003 eV/Å, and found its force constants by perturbation theory, at 500 eV and Γ. They were interpolated to 4×4×4 wavevectors, with the long-ranged forces of the Born charges. A mode's diffusivity sums its couplings to the others by the heat flux, and we gave that sum's delta function a Gaussian's standard deviation of 1.3 meV, which is four spacings of the lower half of the modes. The modes have Bose–Einstein statistics, and the structure is frozen at every temperature. Anharmonicity, the long free paths of sound waves, any electrons' heat and a film's interfaces are left out.", "known_error": "It usually reads low, and it failed its check on films. For about 55 bulk oxide glasses at room temperature, it gave a median 0.8 of the measured value, and 0.65 to 1.1 for eight in ten. About a quarter of those were measured as diffusivities, which we multiplied by our own heat capacities. For 19 oxide and nitride films the median was 0.8 too, but that range was 0.5 to 1.6, and it predicted the changes between one laboratory's films no better than assuming none. In–Zn and In–Ga–Zn oxides read 0.45 to 0.75, and no oxide of Hf or Zr could be checked. Other temperatures are nearly unchecked, and the cold values can be much lower still, as Si₃N₄'s was at 100 K.", "at_300_k_w_per_m_k": 0.78, "along_x_y_and_z_at_300_k_w_per_m_k": [0.903, 0.75, 0.688], "by_temperature_w_per_m_k": {"100 K": 0.428, "150 K": 0.574, "200 K": 0.668, "250 K": 0.733, "300 K": 0.78, "400 K": 0.843, "500 K": 0.882, "600 K": 0.908}}, "dielectric_response": {"method": "Perturbation theory in r²SCAN+rVV10 by our DFT code, on a shifted 2×2×2 mesh, with the ions' part from the harmonic modes at Γ. One soft mode can dominate that part in a cell.", "known_error": "These weren't themselves checked against measurements. In 356 oxide cells both constants were a median 2% above those of a method in VASP, whose static constant erred by about 25% against measured oxides. That one was 1.6 to 1.8 times too high for five of nine films with much La or Zr, and only 0.4 to 0.6 of the four highest measured constants, those of Nb₂O₅, SrTa₂O₆, LaLuO₃ and a bismuth borate.", "electronic_dielectric_constant": 2.53, "static_dielectric_constant": 6.32, "mean_born_charges_e": {"Ca": 2.33, "O": -1.76, "Si": 3.12, "Zr": 4.42}}, "run_times": ["r²SCAN+rVV10 relaxation, perturbation theory with a field and Allen–Feldman sums in our DFT code (100 atoms): 486 s on 16 vCPUs (AMD EPYC)."]}